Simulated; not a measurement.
{"material": "amorphous Hf₂Nd₂O₇ on 4H-SiC", "family": "amorphous insulators on GaN and silicon carbide", "design": {"channel": "4H-SiC", "host": "Nd", "guest": "Hf", "share": 0.5, "nitrogen": 0}, "what": "one cell of amorphous Hf₂Nd₂O₇", "formula": "Hf18Nd18O63", "method": "Quenched from the melt with the learned potential PET-MAD, which also gave the vibrations, and relaxed with its cell in r²SCAN (our DFT code). The gap with vibrations is from one snapshot, so its difference from the gap at rest is noisy. A gap is at Γ. It passes over one filled level for every 20 anions, and up to as many empty ones that are spread over fewer than ten atoms. The optical permittivity is from r²SCAN in VASP.", "check_against_measurements": {"summary": "Barriers for holes were compared with 18 photoemission values from three groups, mostly of simple oxides on GaN. A change of insulator within one group's values was 0.63 eV off, against 1.03 eV for predicting no change, but among the metal oxides alone it was hardly better than predicting no change. Barriers for electrons failed the same check (1.6 eV off, no better than no change), and oxynitrides, the interface's own dipole and the other properties are unchecked.", "properties": {"barrier for holes": {"bar": "missed, with an error in a change of 0.63 eV, where 0.5 was allowed and predicting no change gives 1.03", "least_change_taken_as_resolved": "0.65 eV"}}, "failed": {"barrier for electrons": "an error in a change of 1.63 eV, against a bar of 0.50 and 1.60 for predicting no change"}}, "known_limit": "Against 12 measured cases on GaN and SiC, ten of this method's conduction edges were within about 0.8 eV, as often high as low. MgO's was about 3 eV too low, and that of an oxide of Al and Ti 1.5 eV too high. So a change in the barrier for electrons between insulators was no better than predicting none. Where our DFT code holds a lanthanide's 4f shell in the core, it uses pslibrary's PAW files with an added f projector. That projector was set by agreement with VASP, so a repeat in VASP isn't wholly independent.", "caveats": ["The learned potential treated Nd as La. DFT has Nd with its 4f shell in the core, so the edges leave out any 4f levels.", "By our own rule, a cell is partly crystallised if its cations' strongest Bragg peak is over half a perfect crystal's. Glassy ones have 0.15 to 0.4 of it, and some lie between.", "The hybrid's gaps of these glasses can miss those of real films by about 2 eV either way. Silica's is 9.9 eV against a measured 8.9 (Afanas'ev and Stesmans, 2000), and MgO's barriers on GaN are 2.3 eV for holes and 0.1 for electrons, against a measured 1.2 and 2.8 (Supardan and colleagues, 2019)."], "quench_ps": 13.8, "partly_crystallised": true, "density_g_cm3": 7.823, "optical_permittivity_zz": 4.074, "gap_ev": {"r2scan": 4.19, "hse06": 5.17, "dielectric_dependent_pbe0": 5.876, "dielectric_dependent_pbe0_with_vibrations": 5.8}, "cations": {"Hf": {"anions_around": 5.833, "median_bond_angstrom": 2.072}, "Nd": {"anions_around": 6.944, "median_bond_angstrom": 2.446}}, "largest_force_left_ev_angstrom": 0.046, "structure_from_learned_potential": {"lattice_angstrom": [[11.41, 0.0, 0.0], [0.0, 11.41, 0.0], [0.0, 0.0, 11.41]], "sites_fractional": [["Hf", 0.89, 0.1098, 0.0609], ["O", 0.2418, 0.496, 0.029], ["O", 0.7029, 0.4179, 0.9757], ["Nd", 0.0987, 0.3307, 0.1152], ["Hf", 0.1334, 0.1977, 0.5902], ["Nd", 0.6569, 0.874, 0.6359], ["Nd", 0.1592, 0.7968, 0.4721], ["Hf", 0.4159, 0.3561, 0.6948], ["O", 0.4057, 0.0169, 0.1573], ["O", 0.8994, 0.6398, 0.3112], ["O", 0.9951, 0.4872, 0.9981], ["Nd", 0.3118, 0.333, 0.3857], ["O", 1.0, 0.0033, 0.9444], ["O", 0.6618, 0.5491, 0.2453], ["O", 0.7959, 0.7648, 0.5197], ["Nd", 0.812, 0.843, 0.9422], ["Nd", 0.9066, 0.6743, 0.6662], ["O", 0.4577, 0.5859, 0.0581], ["Hf", 0.7282, 0.4022, 0.5651], ["Nd", 0.8718, 0.2059, 0.3518], ["O", 0.1148, 0.6059, 0.5395], ["O", 0.3554, 0.7355, 0.5027], ["O", 0.7746, 0.0768, 0.4835], ["O", 0.5759, 0.3271, 0.63], ["Nd", 0.0181, 0.471, 0.4164], ["Hf", 0.0171, 0.9442, 0.7535], ["O", 0.4373, 0.7267, 0.2527], ["O", 0.5755, 0.7402, 0.4515], ["Nd", 0.1057, 0.6584, 0.9573], ["Hf", 0.5868, 0.6868, 0.1504], ["Hf", 0.4571, 0.8624, 0.3973], ["O", 0.0432, 0.5555, 0.7735], ["O", 0.3614, 0.4883, 0.5801], ["O", 0.4179, 0.5026, 0.331], ["Hf", 0.9016, 0.8085, 0.2353], ["Hf", 0.3942, 0.4441, 0.9503], ["O", 0.0042, 0.1411, 0.1956], ["Hf", 0.1762, 0.012, 0.9752], ["O", 0.7221, 0.7177, 0.7823], ["O", 0.1174, 0.3671, 0.6466], ["Hf", 0.7365, 0.6492, 0.4053], ["O", 0.9772, 0.7889, 0.8417], ["O", 0.6203, 0.5356, 0.5027], ["O", 0.1719, 0.9476, 0.137], ["O", 0.7645, 0.1845, 0.176], ["Nd", 0.6402, 0.2085, 0.8808], ["Nd", 0.9557, 0.3663, 0.8145], ["O", 0.454, 0.2967, 0.8584], ["O", 0.2918, 0.872, 0.9673], ["O", 0.4682, 0.2306, 0.3059], ["O", 0.575, 0.9779, 0.3379], ["O", 0.0036, 0.1166, 0.6763], ["Nd", 0.1482, 0.0477, 0.3127], ["O", 0.289, 0.4313, 0.8018], ["O", 0.5491, 0.1847, 0.07], ["Nd", 0.8504, 0.5325, 0.1258], ["Hf", 0.4576, 0.5965, 0.4711], ["O", 0.1921, 0.4676, 0.2753], ["O", 0.4087, 0.3685, 0.1127], ["O", 0.8443, 0.946, 0.142], ["O", 0.0219, 0.8788, 0.3386], ["O", 0.0927, 0.2446, 0.4309], ["O", 0.0409, 0.8377, 0.6228], ["O", 0.2549, 0.6691, 0.7918], ["O", 0.7005, 0.6589, 0.0096], ["O", 0.2038, 0.0405, 0.5348], ["Nd", 0.624, 0.0055, 0.1462], ["O", 0.9397, 0.7271, 0.0852], ["Hf", 0.3301, 0.8544, 0.1471], ["Hf", 0.8179, 0.1238, 0.6514], ["O", 0.8644, 0.2871, 0.563], ["Hf", 0.3797, 0.1854, 0.1274], ["O", 0.2513, 0.1667, 0.0028], ["Hf", 0.3176, 0.5604, 0.1835], ["O", 0.296, 0.8938, 0.3281], ["O", 0.9408, 0.3881, 0.248], ["O", 0.5079, 0.5337, 0.829], ["Nd", 0.6114, 0.3449, 0.2062], ["O", 0.8379, 0.9576, 0.7287], ["O", 0.7185, 0.7714, 0.2482], ["Nd", 0.4282, 0.7457, 0.8757], ["O", 0.5172, 0.8293, 0.0624], ["O", 0.4912, 0.8829, 0.7593], ["O", 0.9665, 0.2469, 0.9821], ["O", 0.7787, 0.4812, 0.7335], ["O", 0.1847, 0.9962, 0.7944], ["O", 0.8076, 0.235, 0.7857], ["O", 0.843, 0.5296, 0.5038], ["Hf", 0.6778, 0.5513, 0.8618], ["O", 0.3259, 0.2284, 0.6148], ["O", 0.6936, 0.3136, 0.4022], ["Hf", 0.1946, 0.5387, 0.6883], ["O", 0.2288, 0.7024, 0.1436], ["O", 0.7427, 0.0468, 0.966], ["Nd", 0.3574, 0.0188, 0.6896], ["O", 0.4677, 0.9681, 0.5359], ["O", 0.2422, 0.22, 0.2376], ["Nd", 0.579, 0.1393, 0.47], ["O", 0.6401, 0.0909, 0.6788]]}, "structure_after_r2scan": {"lattice_angstrom": [[11.323, -0.128, -0.071], [-0.128, 11.358, -0.132], [-0.071, -0.132, 11.256]], "sites_fractional": [["Hf", 0.8877, 0.1099, 0.0573], ["O", 0.2388, 0.4861, 0.0298], ["O", 0.677, 0.4031, 0.9695], ["Nd", 0.0944, 0.3273, 0.1236], ["Hf", 0.1346, 0.1981, 0.593], ["Nd", 0.6503, 0.8764, 0.6433], ["Nd", 0.1527, 0.7932, 0.471], ["Hf", 0.4221, 0.3596, 0.6929], ["O", 0.4001, 0.0042, 0.1317], ["O", 0.9047, 0.6524, 0.3184], ["O", 0.9953, 0.4863, 0.0024], ["Nd", 0.3192, 0.3353, 0.3861], ["O", 0.0022, 0.0042, 0.9446], ["O", 0.6683, 0.546, 0.2374], ["O", 0.7931, 0.769, 0.5313], ["Nd", 0.8035, 0.8377, 0.9475], ["Nd", 0.8985, 0.675, 0.6757], ["O", 0.4545, 0.5917, 0.0532], ["Hf", 0.7339, 0.4024, 0.5615], ["Nd", 0.8685, 0.2098, 0.3462], ["O", 0.1241, 0.6023, 0.5372], ["O", 0.352, 0.737, 0.4909], ["O", 0.7758, 0.083, 0.4804], ["O", 0.5789, 0.3241, 0.6229], ["Nd", 0.0209, 0.4526, 0.4402], ["Hf", 0.0159, 0.9417, 0.7551], ["O", 0.4483, 0.757, 0.2302], ["O", 0.5749, 0.7456, 0.4542], ["Nd", 0.1037, 0.659, 0.9577], ["Hf", 0.5969, 0.6872, 0.1443], ["Hf", 0.4597, 0.8665, 0.3918], ["O", 0.0438, 0.5583, 0.7756], ["O", 0.3602, 0.4879, 0.5788], ["O", 0.4219, 0.5133, 0.3304], ["Hf", 0.902, 0.8172, 0.2386], ["Hf", 0.3937, 0.4393, 0.9482], ["O", 0.0007, 0.1432, 0.1981], ["Hf", 0.1773, 0.0071, 0.9769], ["O", 0.7095, 0.7205, 0.7851], ["O", 0.1116, 0.3704, 0.6426], ["Hf", 0.7401, 0.6543, 0.4103], ["O", 0.9737, 0.7877, 0.8451], ["O", 0.6239, 0.5395, 0.5087], ["O", 0.1543, 0.9481, 0.1421], ["O", 0.7599, 0.1874, 0.1707], ["Nd", 0.6402, 0.2074, 0.8768], ["Nd", 0.959, 0.3717, 0.8189], ["O", 0.453, 0.2877, 0.8516], ["O", 0.2773, 0.8476, 0.9771], ["O", 0.47, 0.2306, 0.304], ["O", 0.5715, 0.9866, 0.3283], ["O", 0.0053, 0.1195, 0.6847], ["Nd", 0.1428, 0.0539, 0.3215], ["O", 0.2862, 0.422, 0.7991], ["O", 0.5458, 0.1802, 0.0633], ["Nd", 0.8634, 0.5424, 0.1412], ["Hf", 0.4589, 0.6002, 0.4789], ["O", 0.1944, 0.4569, 0.2805], ["O", 0.4117, 0.3665, 0.1124], ["O", 0.8348, 0.947, 0.1408], ["O", 0.0192, 0.8906, 0.3495], ["O", 0.0942, 0.2396, 0.4313], ["O", 0.0413, 0.829, 0.6266], ["O", 0.2614, 0.6609, 0.8038], ["O", 0.7222, 0.6392, 0.0128], ["O", 0.1978, 0.0368, 0.5387], ["Nd", 0.6205, 0.0053, 0.134], ["O", 0.945, 0.7328, 0.0896], ["Hf", 0.3005, 0.8513, 0.1594], ["Hf", 0.8204, 0.1233, 0.6508], ["O", 0.8784, 0.2981, 0.5502], ["Hf", 0.3797, 0.1799, 0.1294], ["O", 0.2449, 0.167, 0.005], ["Hf", 0.3123, 0.5521, 0.1837], ["O", 0.2899, 0.9044, 0.336], ["O", 0.9419, 0.3889, 0.2562], ["O", 0.504, 0.5287, 0.8201], ["Nd", 0.6157, 0.3417, 0.1973], ["O", 0.8366, 0.9576, 0.7248], ["O", 0.721, 0.7718, 0.2566], ["Nd", 0.4313, 0.748, 0.8805], ["O", 0.588, 0.8236, 0.0293], ["O", 0.4774, 0.8856, 0.7575], ["O", 0.9621, 0.2473, 0.9795], ["O", 0.7887, 0.4881, 0.7396], ["O", 0.1909, 0.9882, 0.7966], ["O", 0.8015, 0.2521, 0.7689], ["O", 0.8479, 0.534, 0.5062], ["Hf", 0.6766, 0.5446, 0.8634], ["O", 0.3263, 0.2327, 0.6032], ["O", 0.6947, 0.3166, 0.3981], ["Hf", 0.1958, 0.5382, 0.6909], ["O", 0.2141, 0.6909, 0.1645], ["O", 0.7424, 0.0474, 0.9565], ["Nd", 0.3581, 0.026, 0.6845], ["O", 0.4727, 0.974, 0.5339], ["O", 0.2429, 0.2152, 0.2405], ["Nd", 0.5822, 0.1412, 0.4661], ["O", 0.641, 0.0892, 0.6799]]}, "run_times": ["r²SCAN and HSE06 on the channel's crystal in our DFT code (8 atoms): 8 s on 16 vCPUs (Intel Xeon).", "melt, quench and vibrations of the glass with PET-MAD, 6 runs (99 atoms): 936 to 2,551 s each on 4 vCPUs (AMD EPYC, Intel Xeon).", "r²SCAN relaxation of the glass in our DFT code, 6 runs (99 atoms): 188 to 785 s each on 16 vCPUs (AMD EPYC, Intel Xeon).", "levels of the glass in our DFT code, once with HSE06 and twice with dielectric-dependent PBE0, 6 runs (99 atoms): 411 to 823 s each on 16 vCPUs (AMD EPYC, Intel Xeon).", "melt and quench of the insulator on the channel with PET-MAD, 10 runs (268 atoms): 1,290 to 2,405 s each on 16 vCPUs (AMD EPYC).", "r²SCAN relaxation of the stack in our DFT code, 10 runs (364 atoms): 266 to 1,023 s each on 16 vCPUs (AMD EPYC, Intel Xeon)."]}